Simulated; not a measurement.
{"film": "TiSi2", "face": "C49-TiSi₂(021)", "precursor": "Ti(CH3CH(CH3)O)4", "co_reactants": ["SiH3CH3"], "about": "A calculated cycle of thermal atomic layer deposition (ALD), in growth on one face of the film itself, so it says nothing of nucleation on another material. Its values are calculated, and use a measurement only where they say so. The precursor and the process may never have been tried, and volatility wasn't calculated. * marks an adsorbed species, (g) a gas and (s) a solid. Formulas show which atoms are joined, and no multiple bonds.", "caveat": "In rev-vdW-DF2's tests of this slab with Cl, CO and an adatom, a finer k-mesh than the energies' moved an energy of adsorption by up to 0.010 eV (0.7%), a wider cell (where the site was the same) by 0.01 eV (0.8%), and more held layers by 0.04 eV (3.3%), where the percentages are of those energies' mean size. By rev-vdW-DF2's static energies this ending would take up more Si even at the film's Si-poor limit, so a lone fragment here binds to a face that would probably be partly covered. The solid TiSi2 of a cycle's reactions is the usual form, against which this one's static energy is -0.015 eV an atom in rev-vdW-DF2. The film is taken to be this form of the crystal, though it may grow in another, or be amorphous.", "series": ["Thermal ALD on C49-TiSi₂(021) with SiH3CH3, in which the metal's precursor changes", "Thermal ALD on C49-TiSi₂(021) from Ti(CH3CH(CH3)O)4, in which the co-reactant changes", "Thermal ALD from Ti(CH3CH(CH3)O)4 and SiH3CH3, in which the film or its face changes"], "conditions": "Ti(CH3CH(CH3)O)4 at 10 Pa for 2 s, then SiH3CH3 at 100 Pa for 10 s, each followed by 5 s in vacuum.", "method": {"slab": "The slab was cut from the crystal at rev-vdW-DF2's lattice (a = 3.537, b = 13.585, c = 3.572 Å), and is 8.6 Å thick, with its lowest 56% of atoms held and Si outermost. In rev-vdW-DF2 it had the lowest surface energy, by only 0.1%, of 34 endings of 9 low-index faces that aren't polar, each in its smallest cell, at chemical potentials midway between those of the film's equilibria with its two neighbouring solids.", "dft": "Plane-wave PAW DFT in our DFT code. Each adsorbed fragment and each step was calculated alone on a slab about 11 to 14 Å wide. Learned potentials proposed poses and paths, and rev-vdW-DF2 gave the structures and the adsorbates' harmonic vibrations. r²SCAN+rVV10, optB88-vdW and RPBE are single points on those. optB88-vdW is close kin to rev-vdW-DF2, so their agreement shows little. RPBE has no dispersion, and can leave a molecule unbound on those structures, which acts as a false barrier to its landing, so its kinetics means little for bulky precursors.", "network": "The steps were listed by rule: the loss of each ligand, the scissions of small fragments, chosen transfers of H and of ligands, and the ways to volatile products. A step outside that list may be faster. A metal complex or silane that any of our cycles doses is taken only in the pose in which it lands, even where a step makes it on the face. Some have a form that is lower by 0.2 to about 2 eV, so such a step can be far too slow. A larger ligand breaks down only by the one or two routes that a rough search with the learned potential PET-MAD found easiest, and takes H in one order. That choice matters: for one Ru precursor, adding other cycles' carbon fragments cut the growth 7 to 600 times, and the precursor's own deposition thousands of times.", "rates": "Harmonic transition-state theory, on the adsorbates' own modes less a saddle's lowest, with those under 50 cm⁻¹ raised to that, and ideal gases with their full entropy. There's no tunnelling, and equivalent paths count once. Diffusion and a molecule's landing in its adsorbed state are assumed to have no barrier. An atom joins or leaves a solid, with no barrier, as a bare adatom. On a flat face a lone one usually lies well above the solid, so the last ligand may leave more easily at a real step or island. A metal atom can also do so with one of the face's O, as at a kink, and in a further run with one halogen. Either can give etching, which may or may not be real. Where DFT's layers of a compound film's own elements, or of Al or Zn, gather into islands, atoms also pass straight between those and the solids, which can speed etching as well as growth, though a step's values are a lone adatom's. Other atoms first have to leave theirs.", "simulation": "Our own mean-field rate equations, with 15 sites a nm² and nothing fitted to measurements, ran from the clean face for up to 100 cycles. Residues can go on building up for thousands, so even a growth that isn't marked as still changing may later fall, or stop. By-products never return, one with a metal, Si or B but no C or H leaves no faster than its vapour pressure in that functional allows (where it isn't also a reactant, and the calculated solids and 100 Pa of O2 can make it up; RPBE's is often many powers of ten above the others', and can give false etching), and the face keeps its structure. In a cycle, residues stay on top and block the face, and a solid that their chemical potentials favour is only noted. The precursor was also run by itself, on the steps that all its cycles on this face share, and once more with its metal's carbides, nitrides, oxides and phosphides free to grow and one atomic layer of the film within reach. Any carbon of its own can also become graphite, with no barrier, in a third such run, and in no other. In those three its own O, and its N except on a nitride, are crowded as its other fragments are. No other solid has a surface of its own, so the model can miss the growth of an oxide that ends a real window. The cycles ended sooner only where they repeated exactly, or were very slow to integrate. Any others are marked as still changing if their deposit varied by over 5% plus 0.005 atoms a nm² in the last 30, unless they swing. A swing's mean can depend on the time steps. The metal and each calculated compound of the film's two elements can grow, with no barrier to nucleation or to mixing, though a bare metal atom reaches a compound only through its pure solid, and one atomic layer of the earlier film can react in each cycle, or in the whole of a reactant's run by itself. Many windows rest on that depth. Si or B that nothing takes up stays adsorbed, so its dose limits itself by assumption. Bare foreign adatoms that are under 1e-20 a site name no solid, unless the face also holds islands of them, or bare carbon chains.", "crowding": "A fragment's binding weakens as in DFT's layers of it, or of one with the same two or more atoms other than H, and steeply beyond the densest, which a small cell can make too sharp for a large ligand. Any other, and NH3, is raised by the layer's spreading pressure times its van der Waals footprint, and if it's volatile by at most its binding. Any attraction in DFT's layers is left out, unless single atoms gather into islands. A gas with a calculated vapour pressure counts as volatile above 1e-4 Pa, a sharp switch that can itself start or stop the growth. Only this cycle's own layers lend their curves, so another cycle on this face may crowd the same fragment differently. A molecule that may lie on top of the layer takes almost no room, so one that evaporates slowly can pile up past a layer. A metal complex's saddle is raised as its reactants are, and any other by the mean of its two sides. There are no hydrogen bonds between unlike species, so NH3 and H2O are hindered too much. In 5678 of our rev-vdW-DF2 calculations of a fragment or a saddle in a layer of another, made after this rule was chosen, the mean rise was 0.52 eV, and 0.80 eV by this rule, whose mean error was 0.50 eV (77% of the rises' mean size). 40% of those layers were of O, CO, Cl or F, and 75% on pure metals. A full layer can jam, since a step's products need their whole size in it, which can give a false lack of growth. Growth can be very sensitive to those sizes: making one residue 7% smaller cut one cycle's a hundredfold, and giving fragments that differ only in H their own sizes, in place of one, moved some onsets by over 200 K, in several functionals alike. The model also assumes that H crowds only H, that bare metal atoms crowd only each other, that a co-reactant's own O, N, halogen, Si, B, Al or Zn species crowd only each other (but for O beside a halide or oxide precursor), and that all the rest crowd each other. In DFT's layers those groups do crowd each other. The assumption stands in for a real layer's defects and for reactions on top of it, so the groups' amounts can add up to more than a real face holds. One further run has a single group. Where a layer was calculated in two cells, and its lone fragment binds more strongly in the wider one than in the narrower, that gain is left out, as is any smaller repulsion."}, "checks_against_measurements": ["This model missed our pass mark against published processes (70% of each outcome right, and temperatures within 50 K, better than guessing their median and 75% in order). So did an earlier version, whose cases guided its changes. It ran at its own doses, on flat faces, and is fitted to no case, but wasn't built blind to any. Growth counted, self-limited or not, at any temperature that the paper tried, unless one foreign solid stayed favoured. The figures are rev-vdW-DF2's. Its new cases are too few for a pass. Of 6 processes that grew the metal, it grew it in 3, but all of those are just old cases with one more dose. In 6 that grew an oxide or a nitride, it grew no metal, but nothing else either. For 7 precursors, its temperatures of decomposition were a mean 219 K from the published ones (42% of the absolute temperature; +162 K with its sign), or 120 K (23%; +40 K) if their carbon can become graphite, against 85 K for guessing their median. Many of the published ones are only upper bounds, and one is disputed. On the old cases, which are no test of the changes, it grew the metal in 19 of the 24 that did (RPBE in 4, and rev-vdW-DF2 in 2 if every adsorbate crowds every other), and wrongly in 3 of the 11 that didn't. It was off by 78 K (16%; +58 K) in 18 lowest reported temperatures of growth, against 47 K for guessing, and by 267 K (50%; +255 K) in 8 of decomposition, or 126 K (24%; +37 K) with graphite, against 86 K. Temperatures outside 50 to 650 °C count as those ends, and without graphite 9 of the 15 precursors didn't decompose below 650 °C. Most of the processes that grew the metal burn the ligands of Ru, Rh or Ir, and none confirms the model's growth from a chloride, or of a silicide or an aluminide.", "The model also missed our pass mark on published processes for Co, Cu, Ni, Pt, W and four nitrides, with no silicide or aluminide among them. They were listed beforehand, but the model was then changed after runs on closely related cycles, and a few weren't calculated. In rev-vdW-DF2 it grew the metal in 13 of 15 that did (7 if every adsorbate crowds every other, and 4 in RPBE), though two of those were only a Cu precursor's own decomposition. The count stayed at 13 until more of nitrogen's steps were added, which made it 14, but that came after these results had been seen, so the gain is no test. It grew the metal in just 2 of 12 more that had been set aside as poorer tests. It grew a conducting nitride in 2 of 10 that did, and only from 450 °C. Of 28 that gave an oxide, another nitride or nothing, it wrongly grew the conductor in 11 (4 with that crowding), and nothing in 14. With O₂ or O₃ as the only co-reactant, all 12 processes of Co, Cu, Ni and W really gave oxides, but it gave the metal in 7. It was off by a mean 122 K (23% of the absolute temperature; +89 K with its sign) in 11 lowest reported temperatures of growth, most of all on the nitrides, against 79 K for guessing their median. In 11 temperatures of decomposition, many only bounds and none on Cu or Ni, it was off by 264 K (51%; +264 K), or 135 K (26%; +84 K) with graphite, against 66 K. Those figures count as 650 °C the 2 that didn't grow below that, and the 7 that didn't decompose (1 with graphite).", "Against the tabulated enthalpies of 26 whole reactions of 12 precursors (halides, carbonyls and RuO₄), for each molecule of precursor, the mean absolute error was 1.57 eV (47% of the mean size) in rev-vdW-DF2, 1.59 (47%) in r²SCAN+rVV10, 1.94 (57%) in optB88-vdW and 1.76 (52%) in RPBE. Every one was too far uphill in every method, so the methods' spread doesn't show this error. VASP repeated three of them in all but RPBE, and was a further 0.05 to 0.36 eV uphill (2% to 13% of the error). In rev-vdW-DF2, 93 differences between them of over 0.3 eV (5.1 on average) were 15% off, and 95% had the right sign. So rev-vdW-DF2 missed our pass mark (0.5 eV and 15%). For 3 that burn two precursors' ligands, the mean absolute error was 5.53 eV (8.9% of the mean size) in rev-vdW-DF2, 4.46 (7.1%) in r²SCAN+rVV10, 5.67 (9.1%) in optB88-vdW and 4.88 (7.8%) in RPBE. So rev-vdW-DF2 missed our pass mark (the same).", "Against 15 barriers of small molecules on Ru, Rh, Ir and NiAl, derived from measurements (three are those of functionals that match molecular beams, one of them RPBE), the mean absolute error was 0.41 eV (46% of the mean size) in rev-vdW-DF2, 0.50 (55%) in r²SCAN+rVV10, 0.35 (39%) in optB88-vdW and 0.16 (18%) in RPBE. On average rev-vdW-DF2 put the 7 from the gas 0.56 eV (77%) too low, the 5 splittings on the surface 0.29 eV (31%) too low and the 3 recombinations 0.28 eV (22%) too high. In rev-vdW-DF2, 29 differences between them of over 0.2 eV (0.87 on average) were 58% off, and 86% had the right sign. So rev-vdW-DF2 missed our pass mark (0.2 eV and 25%, with differences under 50% off and 85% right in sign). RPBE met it. Trends between faces are barely tested. No measured case had a halogen, a precursor or a large ligand, or was on Mo or a silicide.", "Against 9 binding energies of H, O and small molecules on Ru, Rh and Ir, derived from measurements, the mean absolute error was 0.33 eV (29% of the mean size) in rev-vdW-DF2, 0.49 (43%) in r²SCAN+rVV10, 0.33 (29%) in optB88-vdW and 0.29 (25%) in RPBE. In rev-vdW-DF2, all of them were too strong. RPBE's error is mostly that of NH₃ and two alkanes, which it binds too weakly or not at all. In rev-vdW-DF2, 7 differences between them of over 0.2 eV (0.61 on average) were 25% off, and 100% had the right sign. So rev-vdW-DF2 missed our pass mark (0.2 eV and 25%, with differences under 50% off and 85% right in sign). Trends between faces are barely tested. No measured case had a halogen, a precursor or a large ligand, or was on Mo or a compound."], "this_network": {"fragments": 62, "steps": {"with a saddle": 91, "with an estimated top": 2, "dropped, since a fragment of theirs falls apart by itself": 1}, "layers": 15}, "how_steps_are_given": "Each functional's list is the reaction energy and the barrier (electronic, in eV), and log10 of the rate constant per second at 200, 300 and 400 °C. All are for the bare face, and count from reactants that lie apart, so crowding changes them. A rate is the constant times each reactant's coverage, and a landing's is for one site at its dose's pressure. The bonds and the prefactor are rev-vdW-DF2's, and the prefactor goes with the electronic barrier at 300 °C. The lists of fastest steps rank only scissions, chosen transfers and desorption, and not additions or most other reverse steps, which may be faster.", "cycle": {"simulation": "rev-vdW-DF2's at 400 °C", "outcome": "no growth of TiSi2, with solid SiC favoured; the precursor by itself deposits more if its residues can form TiC", "route": "A closed route for one unit of film, which doesn't run at any useful rate. It's pieced together from the commonest steps in any of that simulation's cycles, with a preference for taking up a co-reactant and for ordinary by-products.", "net": {"reaction": "Ti(CH3CH(CH3)O)4(g) + 2 SiH3CH3(g) → TiSi2(s) + 4 CH3C(CH3)O(g) + 2/3 CH3CCH(g) + 20/3 H2(g)", "electronic energy, and free energy at 200, 300 and 400 °C with each gas at 1 bar, in eV": {"rev-vdW-DF2": [7.88, 1.32, 0.19, -0.95], "r²SCAN+rVV10": [8.84, 2.27, 1.14, 0.0], "optB88-vdW": [8.45, 1.89, 0.75, -0.39], "RPBE": [7.06, 0.49, -0.64, -1.78]}, "agreement": "The functionals disagree on the sign at 300 °C, where they differ by up to 1.78 eV, or 262% of its mean size.", "by_other_methods": {"about": "Enthalpy at 298 K, partly from measurement. The gases and the solid's free atoms are in each method, in Gaussians, with rev-vdW-DF2's vibrations. The atoms condense by their elements' measured enthalpies of sublimation (CRC Handbook, 2000), and a compound forms from its elements in rev-vdW-DF2. It has no spin–orbit coupling, whose lowering of a heavy atom would put deposition further downhill. No rate or simulation uses it. Against the tabulated enthalpies of 12 reductions of gaseous halides and oxides by H₂, the mean absolute error was 0.46 eV (20% of the mean size) in ωB97M-V, 0.55 (23%) in ωB97M(2) and 0.35 (15%) in CCSD(T). So ωB97M-V missed our pass mark (0.5 eV and 15%). On the 26 reactions by which the slabs' methods were checked, the mean absolute error was 0.72 eV (21% of the mean size) in ωB97M-V, 0.85 (25%) in ωB97M(2) and 0.32 (9.4%) in CCSD(T). On the 3 that burn ligands, the mean absolute error was 1.68 eV (2.7% of the mean size) in ωB97M-V, 1.68 (2.7%) in ωB97M(2) and 0.32 (2.1%) in CCSD(T) (on the 1 that gave a value). No scored case had Rh or Ir.", "enthalpy_at_25_°C_eV": {"ωB97M-V": 6.61, "ωB97M(2)": 6.93}}}, "doses": [{"dose": "Ti(CH3CH(CH3)O)4", "sum": "Ti(CH3CH(CH3)O)4(g) + 2 Si* → TiSi2(s) + 4 CH3C(CH3)O(g) + 2 H2(g)", "steps": [{"step": "Ti(CH3CH(CH3)O)4(g) → Ti(CH3CH(CH3)O)4*", "rev-vdW-DF2": [-1.84, 0.0, 3.7, 3.6, 3.6], "r²SCAN+rVV10": [-2.12, 0.0, 3.7, 3.6, 3.6], "optB88-vdW": [-2.02, 0.0, 3.7, 3.6, 3.6], "RPBE": [0.65, 0.65, -12.5, -11.0, -10.0]}, {"step": "Ti(CH3CH(CH3)O)4* → Ti(CH3CH(CH3)O)3* + CH3CH(CH3)O*", "rev-vdW-DF2": [-0.75, 0.31, 9.8, 10.4, 10.8], "r²SCAN+rVV10": [-0.82, 0.37, 9.2, 9.9, 10.4], "optB88-vdW": [-0.66, 0.31, 9.8, 10.3, 10.7], "RPBE": [-0.7, 0.23, 10.7, 11.1, 11.4], "bonds_at_the_saddle": "Ti–O 2.93 Å", "log10_prefactor": 13.1}, {"step": "Ti(CH3CH(CH3)O)3* → Ti(CH3CH(CH3)O)2* + CH3CH(CH3)O*", "rev-vdW-DF2": [-0.58, 0.46, 7.7, 8.5, 9.2], "r²SCAN+rVV10": [-0.56, 0.49, 7.3, 8.2, 8.9], "optB88-vdW": [-0.6, 0.43, 7.9, 8.8, 9.3], "RPBE": [-0.32, 0.29, 9.5, 10.0, 10.4], "bonds_at_the_saddle": "Ti–O 2.94 Å", "log10_prefactor": 12.5}, {"step": "Ti(CH3CH(CH3)O)2* → Ti(CH3CH(CH3)O)* + CH3CH(CH3)O*", "rev-vdW-DF2": [-0.22, 0.53, 7.8, 8.8, 9.5], "r²SCAN+rVV10": [-0.31, 0.4, 9.1, 9.9, 10.4], "optB88-vdW": [-0.13, 0.59, 7.1, 8.2, 9.0], "RPBE": [-0.48, 0.0, 13.0, 13.1, 13.1], "bonds_at_the_saddle": "Ti–O 2.75 Å", "log10_prefactor": 13.4}, {"step": "Ti(CH3CH(CH3)O)* → Ti(CH3C(CH3)O)* + H*", "rev-vdW-DF2": [0.27, 0.94, 4.4, 5.9, 6.9], "r²SCAN+rVV10": [0.22, 0.97, 4.1, 5.6, 6.7], "optB88-vdW": [0.31, 0.99, 3.8, 5.4, 6.5], "RPBE": [0.6, 1.23, 1.3, 3.3, 4.7], "bonds_at_the_saddle": "C–H 2.03 Å", "log10_prefactor": 14.1}, {"step": "Ti(CH3C(CH3)O)* → Ti* + CH3C(CH3)O*", "rev-vdW-DF2": [0.7, 1.3, -1.5, 0.9, 2.6], "r²SCAN+rVV10": [0.75, 1.32, -1.8, 0.7, 2.4], "optB88-vdW": [0.69, 1.31, -1.6, 0.8, 2.5], "RPBE": [0.95, 1.3, -1.5, 0.9, 2.6], "bonds_at_the_saddle": "Ti–O 3.27 Å", "log10_prefactor": 12.3}, {"step": "CH3CH(CH3)O* → CH3C(CH3)O* + H*", "times": "3", "rev-vdW-DF2": [0.51, 1.58, -2.1, 0.6, 2.5], "r²SCAN+rVV10": [0.58, 1.72, -3.6, -0.6, 1.5], "optB88-vdW": [0.53, 1.61, -2.4, 0.3, 2.3], "RPBE": [0.68, 1.56, -1.9, 0.7, 2.6], "bonds_at_the_saddle": "C–H 1.60 Å", "log10_prefactor": 14.5}, {"step": "CH3C(CH3)O* → CH3C(CH3)O(g)", "times": "4", "rev-vdW-DF2": [1.5, 1.5, 3.4, 6.1, 7.9], "r²SCAN+rVV10": [1.57, 1.57, 2.7, 5.5, 7.4], "optB88-vdW": [1.57, 1.57, 2.7, 5.5, 7.4], "RPBE": [0.41, 0.41, 13.0, 13.1, 13.1], "log10_prefactor": 19.3}, {"step": "2 H* → H2*", "times": "2", "note": "Its top is the highest of several saddles.", "rev-vdW-DF2": [0.77, 0.95, 3.6, 5.5, 6.8], "r²SCAN+rVV10": [0.99, 1.16, 1.5, 3.7, 5.3], "optB88-vdW": [0.72, 0.92, 4.0, 5.9, 7.1], "RPBE": [0.57, 0.84, 4.9, 6.5, 7.7], "bonds_at_the_saddle": "H–H 0.77 Å", "log10_prefactor": 13.9}, {"step": "H2* → H2(g)", "times": "2", "rev-vdW-DF2": [0.05, 0.05, 11.1, 11.0, 11.0], "r²SCAN+rVV10": [0.04, 0.04, 11.2, 11.1, 11.0], "optB88-vdW": [0.06, 0.06, 11.0, 10.9, 10.9], "RPBE": [-0.01, 0.0, 11.7, 11.5, 11.4], "log10_prefactor": 11.5}, {"step": "Ti* → Ti(s)", "reaction_energy_eV": {"rev-vdW-DF2": 0.47, "r²SCAN+rVV10": 0.6, "optB88-vdW": 0.43, "RPBE": 0.49}}, {"step": "1/2 Ti(s) + Si* → 1/2 TiSi2(s)", "times": "2", "reaction_energy_eV": {"rev-vdW-DF2": -0.81, "r²SCAN+rVV10": -0.82, "optB88-vdW": -0.71, "RPBE": -0.78}}]}, {"dose": "SiH3CH3", "sum": "2 SiH3CH3(g) → 2/3 CH3CCH(g) + 14/3 H2(g) + 2 Si*", "steps": [{"step": "SiH3CH3(g) → SiH3CH3*", "times": "2", "rev-vdW-DF2": [-0.33, 0.0, 5.1, 5.0, 4.9], "r²SCAN+rVV10": [-0.33, 0.0, 5.1, 5.0, 4.9], "optB88-vdW": [-0.35, 0.0, 5.1, 5.0, 5.0], "RPBE": [0.3, 0.3, -1.1, -0.4, 0.2]}, {"step": "SiH3CH3* → SiH2CH3* + H*", "times": "2", "note": "Its top is the highest of several saddles.", "rev-vdW-DF2": [-1.14, 0.06, 11.8, 11.8, 11.8], "r²SCAN+rVV10": [-1.33, 0.0, 12.8, 12.6, 12.5], "optB88-vdW": [-1.06, 0.17, 10.6, 10.8, 10.9], "RPBE": [-1.01, 0.19, 10.4, 10.6, 10.8], "bonds_at_the_saddle": "Si–H 1.90 Å", "log10_prefactor": 12.3}, {"step": "SiH2CH3* → SiHCH3* + H*", "times": "2", "rev-vdW-DF2": [-0.07, 0.38, 9.5, 10.1, 10.5], "r²SCAN+rVV10": [-0.2, 0.41, 9.1, 9.8, 10.2], "optB88-vdW": [0.02, 0.47, 8.5, 9.2, 9.8], "RPBE": [-0.02, 0.46, 8.7, 9.4, 9.9], "bonds_at_the_saddle": "Si–H 1.83 Å", "log10_prefactor": 13.4}, {"step": "SiHCH3* → SiCH3* + H*", "times": "2", "rev-vdW-DF2": [-0.45, 0.24, 11.6, 12.0, 12.3], "r²SCAN+rVV10": [-0.46, 0.37, 10.2, 10.9, 11.3], "optB88-vdW": [-0.38, 0.32, 10.7, 11.3, 11.6], "RPBE": [-0.47, 0.24, 11.7, 12.0, 12.3], "bonds_at_the_saddle": "Si–H 2.17 Å", "log10_prefactor": 14.1}, {"step": "SiCH3* → CH3* + Si*", "times": "2", "rev-vdW-DF2": [0.03, 1.55, -3.1, -0.3, 1.7], "r²SCAN+rVV10": [-0.02, 1.71, -4.7, -1.6, 0.6], "optB88-vdW": [-0.01, 1.57, -3.4, -0.5, 1.6], "RPBE": [0.24, 1.6, -3.6, -0.7, 1.4], "bonds_at_the_saddle": "C–Si 2.29 Å", "log10_prefactor": 13.4}, {"step": "CH3* → CH2* + H*", "times": "2", "rev-vdW-DF2": [0.42, 0.92, 4.4, 5.9, 6.9], "r²SCAN+rVV10": [0.42, 1.0, 3.5, 5.1, 6.3], "optB88-vdW": [0.41, 0.94, 4.1, 5.7, 6.7], "RPBE": [0.51, 1.01, 3.4, 5.1, 6.2], "bonds_at_the_saddle": "C–H 1.79 Å", "log10_prefactor": 13.9}, {"step": "CH2* → CH* + H*", "times": "4/3", "rev-vdW-DF2": [-0.33, 0.75, 6.2, 7.3, 8.2], "r²SCAN+rVV10": [-0.45, 0.84, 5.2, 6.6, 7.5], "optB88-vdW": [-0.29, 0.82, 5.4, 6.8, 7.7], "RPBE": [-0.23, 0.87, 4.9, 6.3, 7.3], "bonds_at_the_saddle": "C–H 1.64 Å", "log10_prefactor": 14.0}, {"step": "2 H* → H2*", "times": "14/3", "values": "as above"}, {"step": "H2* → H2(g)", "times": "14/3", "values": "as above"}, {"step": "CH3CCH* → CH3CCH(g)", "times": "2/3", "rev-vdW-DF2": [2.24, 2.24, -5.2, -1.2, 1.6], "r²SCAN+rVV10": [2.43, 2.43, -7.2, -2.9, 0.2], "optB88-vdW": [2.18, 2.18, -4.5, -0.6, 2.1], "RPBE": [1.4, 1.4, 3.7, 6.1, 7.8], "log10_prefactor": 18.5}, {"step": "CHC* → C2* + H*", "times": "4/3", "rev-vdW-DF2": [0.37, 1.25, 1.1, 3.2, 4.7], "r²SCAN+rVV10": [0.26, 1.29, 0.8, 2.9, 4.5], "optB88-vdW": [0.4, 1.29, 0.8, 2.9, 4.5], "RPBE": [0.35, 1.34, 0.1, 2.4, 4.0], "bonds_at_the_saddle": "C–H 1.50 Å", "log10_prefactor": 14.2}, {"step": "C2* → 2 C*", "times": "2/3", "rev-vdW-DF2": [-0.84, 0.88, 4.4, 6.0, 7.1], "r²SCAN+rVV10": [-0.97, 0.98, 3.3, 5.1, 6.4], "optB88-vdW": [-0.97, 0.83, 4.9, 6.4, 7.5], "RPBE": [-0.67, 1.02, 2.9, 4.7, 6.0], "bonds_at_the_saddle": "C–C 1.94 Å", "log10_prefactor": 13.7}, {"step": "C2* + CH2* → CH2CC*", "times": "2/3", "rev-vdW-DF2": [-0.29, 0.85, 4.0, 5.6, 6.7], "r²SCAN+rVV10": [-0.26, 1.02, 2.2, 4.1, 5.4], "optB88-vdW": [-0.32, 0.86, 3.9, 5.5, 6.6], "RPBE": [-0.26, 1.07, 1.7, 3.6, 5.0], "bonds_at_the_saddle": "C–C 2.21 Å", "log10_prefactor": 13.0}, {"step": "CH2CC* + H* → CH3CC*", "times": "2/3", "rev-vdW-DF2": [-0.23, 0.86, 3.5, 5.1, 6.1], "r²SCAN+rVV10": [-0.08, 1.06, 1.4, 3.3, 4.6], "optB88-vdW": [-0.23, 0.93, 2.8, 4.5, 5.7], "RPBE": [-0.37, 0.95, 2.6, 4.3, 5.5], "bonds_at_the_saddle": "C–H 1.61 Å", "log10_prefactor": 12.6}, {"step": "CH3CC* + H* → CH3CCH*", "times": "2/3", "rev-vdW-DF2": [-0.02, 0.44, 8.3, 9.1, 9.7], "r²SCAN+rVV10": [-0.08, 0.49, 7.8, 8.7, 9.3], "optB88-vdW": [-0.04, 0.48, 7.9, 8.8, 9.4], "RPBE": [-0.19, 0.45, 8.2, 9.0, 9.6], "bonds_at_the_saddle": "C–H 1.54 Å", "log10_prefactor": 13.0}, {"step": "CH* + C* → CHC*", "times": "4/3", "rev-vdW-DF2": [0.67, 1.46, -2.6, 0.1, 2.0], "r²SCAN+rVV10": [0.9, 1.62, -4.4, -1.4, 0.7], "optB88-vdW": [0.71, 1.52, -3.3, -0.5, 1.5], "RPBE": [0.62, 1.4, -2.0, 0.6, 2.4], "bonds_at_the_saddle": "C–C 1.98 Å", "log10_prefactor": 12.9}]}]}, "competing_reactions": {"fastest_steps_of_each_reactant_and_ligand": {"Ti(CH3CH(CH3)O)4*": [{"step": "Ti(CH3CH(CH3)O)4* → Ti(CH3CH(CH3)O)3* + CH3CH(CH3)O*", "values": "as above"}, {"step": "Ti(CH3CH(CH3)O)4* → Ti(CH3CH(CH3)O)4(g)", "rev-vdW-DF2": [1.84, 1.84, 2.6, 5.9, 8.1], "r²SCAN+rVV10": [2.12, 2.12, -0.4, 3.4, 6.0], "optB88-vdW": [2.02, 2.02, 0.7, 4.3, 6.7], "RPBE": [-0.65, 0.0, 13.0, 13.1, 13.1], "log10_prefactor": 22.1}, {"step": "Ti(CH3CH(CH3)O)4* → Ti(CH3CH(CH3)O)3(CH3C(CH3)O)* + H*", "rev-vdW-DF2": [-0.39, 1.23, 1.4, 3.4, 4.8], "r²SCAN+rVV10": [-0.42, 1.24, 1.3, 3.3, 4.8], "optB88-vdW": [-0.36, 1.29, 0.8, 2.9, 4.4], "RPBE": [-0.28, 1.53, -1.8, 0.8, 2.6], "bonds_at_the_saddle": "C–H 1.78 Å", "log10_prefactor": 14.2}], "SiH3CH3*": [{"step": "SiH3CH3* → SiH3CH3(g)", "rev-vdW-DF2": [0.33, 0.33, 12.5, 12.9, 13.1], "r²SCAN+rVV10": [0.33, 0.33, 12.5, 13.0, 13.1], "optB88-vdW": [0.35, 0.35, 12.3, 12.8, 13.1], "RPBE": [-0.3, 0.0, 13.0, 13.1, 13.1], "log10_prefactor": 15.8}, {"step": "SiH3CH3* → SiH2CH3* + H*", "values": "as above"}, {"step": "SiH3CH3* → SiH3* + CH3*", "rev-vdW-DF2": [-1.11, -3.2, -0.6, 1.2], "r²SCAN+rVV10": [-1.31, 1.51, -3.8, -1.1, 0.8], "optB88-vdW": [-1.02, 1.56, -4.3, -1.5, 0.5], "RPBE": [-0.85, 1.64, -5.2, -2.2, -0.2], "bonds_at_the_saddle": "C–Si 2.29 Å", "log10_prefactor": 12.2}], "CH3CH(CH3)O*": [{"step": "CH3CH(CH3)O* → CH3C(CH3)O* + H*", "values": "as above"}]}, "the_precursor_alone": {"about": "One dose and purge of the precursor on the clean face at 400 °C, in rev-vdW-DF2's simulation.", "gases_given_off_less_taken_up_per_nm2": {"H2(g)": 5.2, "CH3C(CH3)O(g)": 2.3, "Ti(CH3CH(CH3)O)4(g)": -0.87}, "left_on_each_nm2": {"Si*": 3.8, "C*": 3.4, "O*": 1.1}, "one_of_its_routes": "TiSi2(s) + Ti(CH3CH(CH3)O)4(g) → 2 TiSi(s) + 4 CH3C(CH3)O(g) + 2 H2(g)", "steps": [{"step": "Ti(CH3CH(CH3)O)4(g) → Ti(CH3CH(CH3)O)4*", "values": "as above"}, {"step": "Ti(CH3CH(CH3)O)4* → Ti(CH3CH(CH3)O)3* + CH3CH(CH3)O*", "values": "as above"}, {"step": "Ti(CH3CH(CH3)O)3* → Ti(CH3CH(CH3)O)2* + CH3CH(CH3)O*", "values": "as above"}, {"step": "Ti(CH3CH(CH3)O)2* → Ti(CH3CH(CH3)O)* + CH3CH(CH3)O*", "values": "as above"}, {"step": "Ti(CH3CH(CH3)O)* → Ti(CH3C(CH3)O)* + H*", "values": "as above"}, {"step": "Ti(CH3C(CH3)O)* → Ti* + CH3C(CH3)O*", "values": "as above"}, {"step": "CH3CH(CH3)O* → CH3C(CH3)O* + H*", "times": "3", "values": "as above"}, {"step": "CH3C(CH3)O* → CH3C(CH3)O(g)", "times": "4", "values": "as above"}, {"step": "2 H* → H2*", "times": "2", "values": "as above"}, {"step": "H2* → H2(g)", "times": "2", "values": "as above"}, {"step": "Ti* → Ti(s)", "values": "as above"}, {"step": "TiSi2(s) → TiSi(s) + Si*", "times": "2", "reaction_energy_eV": {"rev-vdW-DF2": 0.1, "r²SCAN+rVV10": 0.0, "optB88-vdW": -0.03, "RPBE": 0.07}}, {"step": "1/2 Ti(s) + Si* → 1/2 TiSi2(s)", "times": "2", "values": "as above"}]}, "by_thermodynamics": {"about": "Each reactant's most favourable overall reaction by itself or with the film, whatever its rate, among the calculated solids and this network's gases, by rev-vdW-DF2's free energy at 300 °C.", "Ti(CH3CH(CH3)O)4": {"reaction": "13/3 TiSi2(s) + Ti(CH3CH(CH3)O)4(g) → 2 SiO2(s) + 20/3 SiC(s) + 16/3 TiC(s) + 14 H2(g)", "electronic energy, and free energy at 200, 300 and 400 °C with each gas at 1 bar, in eV": {"rev-vdW-DF2": [-6.44, -15.76, -17.06, -18.38], "r²SCAN+rVV10": [-7.43, -16.75, -18.05, -19.36], "optB88-vdW": [-8.14, -17.47, -18.76, -20.08], "RPBE": [-1.7, -11.02, -12.32, -13.64]}, "agreement": "The functionals agree on the sign at 300 °C, where they differ by up to 6.44 eV, or 39% of its mean size."}, "SiH3CH3": {"reaction": "SiH3CH3(g) → SiC(s) + 3 H2(g)", "electronic energy, and free energy at 200, 300 and 400 °C with each gas at 1 bar, in eV": {"rev-vdW-DF2": [-0.01, -1.2, -1.38, -1.57], "r²SCAN+rVV10": [0.08, -1.11, -1.29, -1.48], "optB88-vdW": [0.03, -1.17, -1.35, -1.53], "RPBE": [0.6, -0.59, -0.77, -0.96]}, "agreement": "The functionals agree on the sign at 300 °C, where they differ by up to 0.61 eV, or 51% of its mean size."}}, "decomposition_in_the_gas": {"method": "Single points in Gaussian bases in our DFT code, on PBE0-D3(BJ) structures, for the single steps that a search with the learned potential OrbMol-v2 found likeliest. Saddles have transition-state theory's rates, and bonds that break without one a ceiling, from rejoining at every collision. The rates are for 10 Pa of the vapour in 100 Pa of N2, and are forward ones alone, so less is lost where the products rejoin. Surfaces, chains and routes of several steps aren't counted, and can be far faster. Against 5 measured rates of silanes' and aluminium alkyls' eliminations at high pressure, the rates were off by a mean factor of 18.1 in ωB97M-V, 19.8 in PBE0-D3(BJ) and 86.0 in r²SCAN-D4. As free-energy barriers, in ωB97M-V, 8 differences between them of over 0.2 eV (0.68 on average) were 29% off, and 100% had the right sign. So ωB97M-V missed our pass mark (tenfold, with differences under 50% off and 85% right in sign). No transition metal's rate was checked, nor the slowing at low pressure. These rates aren't in the simulation.", "Ti(CH3CH(CH3)O)4": {"fastest_at_400_°C": "Ti(CH3CH(CH3)O)4 → TiH(CH3CH(CH3)O)3 + CH3C(CH3)O", "log10 of the calculated channels' forward rate per second at 200, 300 and 400 °C": {"ωB97M-V": [-7.2, -3.5, -0.9], "PBE0-D3(BJ)": [-8.4, -4.5, -1.8], "r²SCAN-D4": [-7.6, -3.8, -1.2], "ωB97M(2)": [-7.8, -4.0, -1.3]}}, "SiH3CH3": {"fastest_at_400_°C": "SiH3CH3 → SiHCH3 + H2", "doubts": ["This molecule is one of the check's. At 915 °C and high pressure, ωB97M-V's rate for single molecules is 1.8 times too slow."], "log10 of the calculated channels' forward rate per second at 200, 300 and 400 °C": {"ωB97M-V": [-14.1, -9.2, -5.7], "PBE0-D3(BJ)": [-12.9, -8.2, -4.9], "r²SCAN-D4": [-12.6, -7.9, -4.7], "ωB97M(2)": [-15.1, -10.0, -6.4], "CCSD(T)": [-14.6, -9.5, -6.0]}}}}, "simulated_growth": {"about": "Simulated every 25 °C. Growth is the metal's atoms a nm² in the last cycle, and counts from 0.15. It's unlimited, as in chemical vapour deposition, if it's over 30 or if a dose of the precursor by itself still deposits over a quarter as much after 200 to 1,900 s of it, on the shared steps, which lack any traps or routes that this cycle's add. That deposit may then still be changing, by tenfold or more. What one reactant deposits otherwise is named at about that share, and etching is a net loss of the metal. Such rates assume an endless supply of gas. Self-limited growth needn't be saturated, since the cycle may clear the residues that stop a reactant by itself. A window is where growth is self-limited, the metal's share of the deposit is within 9 at.% of the film's, the precursor doesn't go on depositing with its residues, and no foreign solid is named. One is named only if it's favoured at the end of every dose (in unlimited growth, of the precursor's), among the elements and the incomplete set of compounds, nearly all binary, that were calculated. The face also has to hold over one atom a nm² of each of its foreign elements, even if only in whole ligands, so a solid may be favoured within a window too. Of several, the one that gains most for each of its atoms is named, though another may be more stable. All four functionals put every checked deposition from a halide, a carbonyl or RuO4 too far uphill, by about half of its enthalpy's mean size, so a lack of growth, or etching, may be false even where they agree.", "doubt": "Any metal from the precursor by itself grows at this compound face's rates, though it would soon cover the face, so such growth may be false. The precursor's carbon has no sink in the model's main runs, so any that stays shuts the face, and limits the growth by assumption. A lack of deposition by the precursor alone, or a window's upper end, is therefore no sign that it's stable. In the other limit, if its carbon can also become graphite with no barrier, which may be too easy, the precursor alone first goes on depositing at 200 °C in rev-vdW-DF2. Only bare C atoms and chains become graphite, so any other fragments can jam the face, and delay that by over 100 K.", "rev-vdW-DF2": {"°C": [100, 150, 200, 250, 300, 350, 400], "Ti in a cycle": [0, 0, 0, 0, 0, 0, 0], "Si in a cycle": [0, 0, 0, 0, 0, 0, 0], "Ti from the precursor alone, with no sink for its carbon": [0, 0, 0.028, 0, 0, 0, 0], "the same if its residues can form solids": [0, 0, 0.0082, 0.029, 0.053, 0.22, 0.29], "Ti from the precursor alone, if its residues can form solids, and its carbon graphite, with no barrier": [0, 0, 0.17, 2.4, 12, 48, 100], "C left in broken ligands by its first dose": [0.44, 4.1, 3.8, 3.5, 3.4, 3.4, 3.4], "at_400_°C_where_the_cycles_give_no_growth": {"left_on_each_nm2": {"Si*": 15, "C2*": 5.3, "O*": 1.1, "C*": 0.52}}}, "r²SCAN+rVV10": {"°C": [100, 150, 200, 250, 300, 350, 400], "Ti in a cycle": [0, 0, 0, 0, 0, 0, 0], "Si in a cycle": [0, 0, 0, 0, 0.02, 0, 0], "Ti from the precursor alone, with no sink for its carbon": [0, 0, 0.008, 0, 0, 0, 0], "the same if its residues can form solids": [0, 0, 0.0086, 0.033, 0.13, 0.071, 0.74], "Ti from the precursor alone, if its residues can form solids, and its carbon graphite, with no barrier": [0, 0, 0.023, 0.39, 3.7, 11, 40], "C left in broken ligands by its first dose": [0.2, 0.68, 3.5, 3.5, 3.4, 3.4, 3.4], "at_400_°C_where_the_cycles_give_no_growth": {"left_on_each_nm2": {"Si*": 15, "C2*": 6.7, "O*": 1.1, "C*": 0.22}}}, "optB88-vdW": {"°C": [100, 150, 200, 250, 300, 350, 400], "Ti in a cycle": [0, 0, 0, 0, 0, 0, 0], "Si in a cycle": [0, 0, 0, 0.0069, 0, 0, 0], "Ti from the precursor alone, with no sink for its carbon": [0, 0, 0.0078, 0, 0, 0, 0], "the same if its residues can form solids": [0, 0, 0.026, 0.0088, 0.012, 0.045, 0.1], "Ti from the precursor alone, if its residues can form solids, and its carbon graphite, with no barrier": [0, 0, 0.071, 0.28, 4.6, 18, 42], "C left in broken ligands by its first dose": [0.047, 0.87, 3.8, 3.5, 3.4, 3.5, 3.5], "at_400_°C_where_the_cycles_give_no_growth": {"left_on_each_nm2": {"Si*": 15, "C2*": 3.1, "C*": 1.7, "O*": 1.1}}}, "RPBE": {"°C": [100, 150, 200, 250, 300, 350, 400], "Ti in a cycle": [0, 0, 0, 0, 0, 0, 0], "Si in a cycle": [0, 0, 0, 0, 0.0052, 0.014, 0.022], "Ti from the precursor alone, with no sink for its carbon": [0, 0, 0, 0, 0, 0, 0], "Ti from the precursor alone, if its residues can form solids, and its carbon graphite, with no barrier": [0, 0, 0, 0, 0, 0, 0], "still_changing_in_the_last_cycle": "400 to 425 and 550 °C", "C left in broken ligands by its first dose": [0, 0, 0, 0, 0, 0, 0], "at_400_°C_where_the_cycles_give_no_growth": {"left_on_each_nm2": {"Si*": 3.8, "C*": 3.2}, "most_limiting_step": "None was confirmed. Making SiH3CH3* → SiH2CH3* + H* ten times faster both ways raises the growth a few cycles later from 3.4e-09 to 1e-08, the most of 1 tried that pile up no residue, but that gain fades. Over the last 20 of 200 more cycles the mean growth is about 0 with that haste, and 2.7e-10 without. No other step was followed so long."}}, "rev-vdW-DF2, if every adsorbate crowds every other": {"50 to 75 °C": "no growth of TiSi2, with solid SiC favoured", "100 to 275 °C": "no growth of TiSi2, with solid C favoured", "300 to 325 °C": "no growth of TiSi2, with solid SiC favoured", "350 °C": "no growth of TiSi2", "375 to 475 °C": "no growth of TiSi2; the precursor by itself deposits more if its residues can form TiC", "500 to 650 °C": "no growth of TiSi2"}}, "one_simulated_cycle": {"about": "Cycle 100 of rev-vdW-DF2's simulation at 400 °C, on each nm². Only the largest amounts are given.", "doses": [{"dose": "Ti(CH3CH(CH3)O)4", "gases_given_off_less_taken_up": {}, "left_after_its_purge": {"Si*": 15, "C2*": 5.3, "O*": 1.1, "C*": 0.52}, "change_in_solids": {}}, {"dose": "SiH3CH3", "gases_given_off_less_taken_up": {}, "left_after_its_purge": {"Si*": 15, "C2*": 5.3, "O*": 1.1, "C*": 0.52}, "change_in_solids": {}}]}, "simulated_window_up_to_400_°C": {"rev-vdW-DF2": "none", "r²SCAN+rVV10": "none", "optB88-vdW": "none", "RPBE": "none", "agreement": "No functional has one.", "rev-vdW-DF2, if every adsorbate crowds every other": "none"}}